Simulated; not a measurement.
{"formula": "Mg3MoN4", "space_group": "Pmn2_1", "property": "Pockels effect", "method": {"name": "r²SCAN perturbation theory for χ⁽²⁾, the Raman tensors, the Born charges and the vibrations at Γ, in a clamped cell at 0 K and at low optical frequency", "program": "The DFT code, with our own scripts for combining those by Veithen, Gonze and Ghosez's formula", "known_error": "In our tests on ten bulk crystals with gaps over 1.5 eV in r²SCAN, a main entry was typically 16% from the measured one and 0.6 to 1.3 times it, but three or four times off against films of AlN and GaN, and other entries were rougher."}, "notes": ["r is in Voigt's notation, with x, y and z along a, b and c. Symmetry gives the entries that aren't listed, and all change sign in the inverted crystal.", "Each largest value is over all polarisations of the light and directions of the field. The field's sense, which isn't given, is the one that makes r positive, and its parts' signs follow that.", "A field E changes the refractive index n by −n³rE/2.", "A direction in square brackets is a lattice vector's.", "The remaining notes are on the crystal's structure and ground state.", "The gap in r²SCAN is typically 20 to 30% too narrow, by our tests."], "caution": "The crystal's structure or ground state is in some doubt; see the notes after the results.", "values": {"largest_r_pm_per_V": 1.04, "largest_n3r_pm_per_V": 11.5, "largest_n3r_over_the_permittivity_along_the_field_pm_per_V": 1.15, "of_the_largest_r": {"light_polarised": "along [101]", "field": "at θ = 48° from z and φ = 0° from x", "electrons_part_pm_per_V": 0.79, "ions_part_pm_per_V": 0.26, "clamped_permittivity_along_the_field": 10.1, "vibrations_that_give_most": [{"frequency_cm-1": 471, "part_pm_per_V": 0.16, "kinetic_energy": "79% on N and 14% on Mg"}, {"frequency_cm-1": 736, "part_pm_per_V": 0.14, "kinetic_energy": "87% on N and 13% on Mo"}, {"frequency_cm-1": 560, "part_pm_per_V": 0.12, "kinetic_energy": "86% on N and 14% on Mg"}]}, "of_the_largest_n3r_over_the_permittivity": {"light_polarised": "at θ = 50° from z and φ = 0° from x", "field": "at θ = 56° from z and φ = 0° from x", "refractive_index": 2.229, "r_pm_per_V": 1.03, "electrons_part_pm_per_V": 0.8, "ions_part_pm_per_V": 0.23, "clamped_permittivity_along_the_field": 9.89, "vibrations_that_give_most": [{"frequency_cm-1": 471, "part_pm_per_V": 0.15, "kinetic_energy": "79% on N and 14% on Mg"}, {"frequency_cm-1": 560, "part_pm_per_V": 0.14, "kinetic_energy": "86% on N and 14% on Mg"}]}, "r_pm_per_V": {"r13": -0.88, "r51": -0.8, "r42": -0.56, "r23": -0.55, "r33": -0.4}, "electrons_parts_pm_per_V": {"r13": -0.8, "r51": -0.78, "r42": -0.76, "r23": -0.82, "r33": 0.44}, "ions_parts_pm_per_V": {"r13": -0.08, "r51": -0.01, "r42": 0.2, "r23": 0.27, "r33": -0.84}, "refractive_indices_for_light_polarised": {"along a": 2.217, "along b": 2.163, "along c": 2.245}}, "structure": {"cell": {"a": 6.727, "b": 5.816, "c": 5.227}, "sites": [["Mg", "2a", 0, 0.1612, 0], ["Mg", "4b", 0.2476, 0.3309, 0.4993], ["Mo", "2a", 0, 0.8293, 0.4905], ["N", "2a", 0, 0.1351, 0.5967], ["N", "2a", 0, 0.8266, 0.1379], ["N", "4b", 0.2306, 0.6774, 0.5974]], "relaxed_in": "r²SCAN", "starting_structure": "a calculated one from the Materials Project"}, "ground_state": {"method": "r²SCAN", "program": "dft", "energy_above_hull_meV_per_atom": 0, "magnetic_order": "none"}, "notes_on_the_results": {"notes": ["The electrons' response keeps r²SCAN's own gap, which is about 3.5 eV on its k-mesh, though a mesh can miss the band edges. The cell is clamped, as above its acoustic resonances, so the part that a piezoelectric strain adds is left out.", "The product n³r is largest for about the same light and field as r.", "The remaining notes are on the crystal's structure and ground state.", "Learned potentials relaxed some other structures of this formula and put them higher, and DFT didn't calculate them, so one may still be lower."]}, "run_times": {"this_property": ["r²SCAN DFPT Raman tensors and χ⁽²⁾ with their ground state (16 atoms, 3×3×3 k-mesh, 6×6×6 k-mesh for the field's response in a reduced basis): 8.4 min on 16 vCPUs (Intel Xeon).", "r²SCAN DFPT Γ-point phonons, permittivity and Born charges with their ground state (16 atoms, 48 k-points, 192-point k-mesh for the field's response in a reduced basis): 3.6 min on 16 vCPUs (AMD EPYC).", "Together these used 3.2 vCPU-hours."]}}